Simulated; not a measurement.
{"formula": "Na2Cu3(SeO3)4·4H2O", "space_group": "P2_1/c", "property": "altermagnetism and spin splitting", "method": {"name": "r²SCAN+U (U = 3 eV on Cu)", "program": "dft", "known_error": "Its classing of a given order agreed with a second analysis for all 137 antiferromagnets in our tests, so it is as sure as the calculated order and structure."}, "notes": ["The remaining notes are on the crystal's structure and ground state.", "In our tests on ten oxides and oxychlorides of divalent Cu, the gap in r²SCAN with a U missed measured ones by 0.4 eV on average, and was from 1.0 too narrow to 0.4 too wide.", "r²SCAN+U can choose the wrong magnetic order, or give one to a crystal that really has none."], "structure": {"cell": {"a": 5.221, "b": 8.935, "c": 15.778, "beta": 92.32}, "sites": [["Na", "4e", 0.2587, 0.1409, 0.5405], ["Cu", "2a", 0, 0, 0], ["Cu", "4e", 0.2989, 0.0675, 0.3292], ["H", "4e", 0.2062, 0.073, 0.1374], ["H", "4e", 0.2747, 0.7186, 0.9078], ["H", "4e", 0.3838, 0.7549, 0.8192], ["H", "4e", 0.446, 0.0252, 0.0865], ["Se", "4e", 0.2021, 0.7154, 0.0969], ["Se", "4e", 0.2082, 0.0417, 0.7741], ["O", "4e", 0.0088, 0.0677, 0.4052], ["O", "4e", 0.0734, 0.0587, 0.2275], ["O", "4e", 0.1261, 0.7076, 0.4993], ["O", "4e", 0.2668, 0.0581, 0.8791], ["O", "4e", 0.2775, 0.0756, 0.0794], ["O", "4e", 0.3715, 0.6752, 0.8618], ["O", "4e", 0.4163, 0.599, 0.2472], ["O", "4e", 0.4704, 0.6192, 0.0725]], "relaxed_in": "r²SCAN+U (U = 3 eV on Cu)", "starting_structure": "a measured one from the Crystallography Open Database"}, "values": {"is_altermagnet": false, "largest_spin_moment_within_a_sphere_μB": 0.75, "best_other_order_less_best_altermagnet_meV_per_magnetic_atom": -2.7}, "ground_state": {"method": "r²SCAN+U", "program": "dft", "energy_above_hull_meV_per_atom": 0, "magnetic_order": "antiferromagnetic"}, "notes_on_the_results": {"notes": ["In the calculated order, spins are parallel out to 5.00 Å, and opposed in all of the Cu1–Cu1 pairs at 5.22 Å and in all of the Cu2–Cu2 pairs at 5.22 Å. An element's sites are numbered as they come in the structure. The real crystal's pattern can be another.", "It isn't an altermagnet, since a translation takes one spin's atoms to the other's, which makes the two spins' bands the same at every k-point. Of the orders that were searched, the best altermagnet lies 2.7 meV per Cu higher. That compares the best order of each sort on the structure and k-points of the search's rougher runs, and so leaves out what each gains by relaxing."]}}